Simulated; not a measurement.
{"formula": "ZrSn2O6", "space_group": "P-31m", "property": "refractive index and optical absorption", "method": {"name": "r²SCAN by independent particles, moved to HSE06's gap, without excitons, local fields, phonons or spin–orbit coupling", "program": "dft", "known_error": "In our tests on 54 crystals with direct gaps over 1.2 eV, it missed the refractive index measured below the gap by 3% on average, while Abbe numbers were about a quarter too high, and absorption near the edge was often only half the measured."}, "notes": ["The remaining notes are on the crystal's structure and ground state.", "The gap in r²SCAN is typically 20 to 30% too narrow, by our tests."], "structure": {"cell": {"a": 5.266, "c": 4.579}, "sites": [["Zr", "1a", 0, 0, 0], ["Sn", "2d", "1/3", "2/3", 0.5], ["O", "6k", 0.3358, 0, 0.2594]], "relaxed_in": "r²SCAN", "starting_structure": "a calculated one from the Alexandria database"}, "values": {"refractive_index_at_long_wavelengths": 1.99, "electronic_permittivity": 3.95, "refractive_index_at_589_nm": 2.03, "refractive_index_at_589_nm_by_polarisation": {"across c": 2.04, "along c": 1.99}, "birefringence_at_long_wavelengths": 0.049, "birefringence_at_589_nm": 0.047, "abbe_number": 38, "onset_of_direct_absorption_at_1_per_μm_eV": 5.1, "onset_above_band_gap_eV": 0.09, "onset_of_direct_absorption_at_10_per_μm_eV": 5.65, "direct_absorption_at_589_nm_per_μm": 0, "efficiency_of_an_ideal_solar_cell_0.5_μm_thick_by_direct_absorption_percent": 0.0}, "ground_state": {"method": "r²SCAN", "program": "dft", "energy_above_hull_meV_per_atom": 99, "magnetic_order": "none"}, "notes_on_the_results": {"notes": ["Every transition is moved up by 1.07 eV, which makes the least direct gap 5.02 eV, as in HSE06. That is also its band gap.", "The transition across r²SCAN's least direct gap, at Γ, is allowed: its Kane energy 2|p|²/m is 1.90 eV, as a mean over polarisations (0.00 across c and 5.7 along c).", "Some polarisation reaches 1 per μm at 5.03 eV, and at 5.47 eV all of them do, a spread of 0.44 eV. By axis, it is first reached at 5.47 eV across c and 5.03 eV along c.", "Up to 12 eV, the mean ε₂, smoothed, has peaks of 5.7 at 7.1 eV, 3.9 at 8.7 eV and 5.1 at 10.4 eV.", "The onsets share the error of HSE06's gap. In our tests on crystals other than halides to which it gave 4 to 6 eV, HSE06 missed 14 measured band gaps by 0.4 eV on average, nearly always too narrow, and 28 edges of absorption by as much, either way."]}, "run_times": {"this_property": ["HSE06 single point with band energies (9 atoms, 4×4×4 k-mesh, bands at 2 k-points): 10 s on 16 vCPUs (AMD EPYC).", "r²SCAN single point with independent-particle optics, 2 runs (9 atoms, 150 k-points): 7 s (1 k-point for the optics, 21 empty bands) and 5.7 min (31 empty bands) on 4 vCPUs (AMD EPYC).", "Together these used 26 vCPU-minutes."]}}